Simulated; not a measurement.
{"material": "amorphous B₁O₀.₉₁N₀.₃₉ on 4H-SiC", "family": "amorphous insulators on GaN and silicon carbide", "design": {"channel": "4H-SiC", "host": "B", "guest": null, "share": 0.4, "nitrogen": 0.3}, "what": "one periodic stack of amorphous B₁O₀.₉₁N₀.₃₉ and 4H-SiC(0001), with two interfaces", "formula": "B58C120H24N26O60Si120", "method": "Quenched from the melt with the learned potential PET-MAD, and partly relaxed in r²SCAN with the channel's inner planes held. The barriers use this stack's line-up, HSE06 edges for the channel, and dielectric-dependent PBE0 edges for the vibrating glass. The channel is two mirrored halves, whose backs are capped with hydrogen and face each other across a gap.", "check_against_measurements": {"summary": "Barriers for holes were compared with 18 photoemission values from three groups, mostly of simple oxides on GaN. A change of insulator within one group's values was 0.63 eV off, against 1.03 eV for predicting no change, but among the metal oxides alone it was hardly better than predicting no change. Barriers for electrons failed the same check (1.6 eV off, no better than no change), and oxynitrides, the interface's own dipole and the other properties are unchecked.", "properties": {"barrier for holes": {"bar": "missed, with an error in a change of 0.63 eV, where 0.5 was allowed and predicting no change gives 1.03", "least_change_taken_as_resolved": "0.65 eV"}}, "failed": {"barrier for electrons": "an error in a change of 1.63 eV, against a bar of 0.50 and 1.60 for predicting no change"}}, "known_limit": "Against 12 measured cases on GaN and SiC, ten of this method's conduction edges were within about 0.8 eV, as often high as low. MgO's was about 3 eV too low, and that of an oxide of Al and Ti 1.5 eV too high. So a change in the barrier for electrons between insulators was no better than predicting none.", "caveats": ["By our own rule, a cell is partly crystallised if its cations' strongest Bragg peak is over half a perfect crystal's. Glassy ones have 0.15 to 0.4 of it, and some lie between.", "The hybrid's gaps of these glasses can miss those of real films by about 2 eV either way. Silica's is 9.9 eV against a measured 8.9 (Afanas'ev and Stesmans, 2000), and MgO's barriers on GaN are 2.3 eV for holes and 0.1 for electrons, against a measured 1.2 and 2.8 (Supardan and colleagues, 2019)."], "quench_ps": 13.8, "partly_crystallised": false, "strongest_bragg_peak_of_the_cations": 0.138, "barriers_ev": {"electrons": 3.576, "holes": 1.398}, "r2scan_gap_at_one_k_point_ev": 2.28, "largest_force_left_ev_angstrom": 0.068, "structure_from_learned_potential": {"lattice_angstrom": [[9.228, 5.328, 0.0], [-9.228, 5.328, 0.0], [0.0, 0.0, 46.624]], "sites_fractional": [["Si", 0.0038, 0.5177, 0.5881], ["Si", 0.1683, 0.8361, 0.587], ["Si", 0.9962, 0.0072, 0.5903], ["Si", 0.1685, 0.3376, 0.5877], ["Si", 0.3353, 0.6694, 0.5846], ["Si", 0.3316, 0.1643, 0.5882], ["Si", 0.501, 0.5069, 0.5886], ["Si", 0.6606, 0.8462, 0.588], ["Si", 0.4975, 0.002, 0.5833], ["Si", 0.6705, 0.3342, 0.5878], ["Si", 0.8306, 0.6706, 0.5894], ["Si", 0.8322, 0.175, 0.5869], ["C", 0.1694, 0.6721, 0.5728], ["C", 0.3301, 0.0025, 0.5723], ["C", 0.1653, 0.1684, 0.5755], ["C", 0.3345, 0.5009, 0.5736], ["C", 0.4979, 0.8357, 0.5716], ["C", 0.5013, 0.3367, 0.5767], ["C", 0.667, 0.6762, 0.5764], ["C", 0.8328, 0.0069, 0.5751], ["C", 0.6663, 0.1701, 0.5727], ["C", 0.8318, 0.5054, 0.5746], ["C", 0.9987, 0.8382, 0.5769], ["C", 0.0021, 0.3434, 0.5758], ["Si", 0.1669, 0.6674, 0.533], ["Si", 0.3322, 0.0001, 0.5327], ["Si", 0.1661, 0.1663, 0.5343], ["Si", 0.3335, 0.4995, 0.5333], ["Si", 0.4999, 0.8334, 0.5323], ["Si", 0.5002, 0.3338, 0.5345], ["Si", 0.6669, 0.6686, 0.5345], ["Si", 0.8334, 0.0011, 0.5341], ["Si", 0.667, 0.1676, 0.5328], ["Si", 0.8331, 0.501, 0.5339], ["Si", 0.9996, 0.8344, 0.5346], ["Si", 0.0005, 0.3356, 0.5343], ["C", 0.1667, 0.5, 0.5204], ["C", 0.3333, 0.8333, 0.5204], ["C", 0.1667, 1.0, 0.5204], ["C", 0.3333, 0.3333, 0.5204], ["C", 0.5, 0.6667, 0.5204], ["C", 0.5, 0.1667, 0.5204], ["C", 0.6667, 0.5, 0.5204], ["C", 0.8333, 0.8333, 0.5204], ["C", 0.6667, 1.0, 0.5204], ["C", 0.8333, 0.3333, 0.5204], ["C", 0.0, 0.6667, 0.5204], ["C", 0.0, 0.1667, 0.5204], ["Si", 0.1667, 0.5, 0.4798], ["Si", 0.3333, 0.8333, 0.4798], ["Si", 0.1667, 1.0, 0.4798], ["Si", 0.3333, 0.3333, 0.4798], ["Si", 0.5, 0.6667, 0.4798], ["Si", 0.5, 0.1667, 0.4798], ["Si", 0.6667, 0.5, 0.4798], ["Si", 0.8333, 0.8333, 0.4798], ["Si", 0.6667, 1.0, 0.4798], ["Si", 0.8333, 0.3333, 0.4798], ["Si", 0.0, 0.6667, 0.4798], ["Si", 0.0, 0.1667, 0.4798], ["C", 0.1667, 0.6667, 0.4662], ["C", 0.3333, 0.0, 0.4662], ["C", 0.1667, 0.1667, 0.4662], ["C", 0.3333, 0.5, 0.4662], ["C", 0.5, 0.8333, 0.4662], ["C", 0.5, 0.3333, 0.4662], ["C", 0.6667, 0.6667, 0.4662], ["C", 0.8333, 0.0, 0.4662], ["C", 0.6667, 0.1667, 0.4662], ["C", 0.8333, 0.5, 0.4662], ["C", 0.0, 0.8333, 0.4662], ["C", 0.0, 0.3333, 0.4662], ["Si", 0.1667, 0.6667, 0.4257], ["Si", 0.3333, 0.0, 0.4257], ["Si", 0.1667, 0.1667, 0.4257], ["Si", 0.3333, 0.5, 0.4257], ["Si", 0.5, 0.8333, 0.4257], ["Si", 0.5, 0.3333, 0.4257], ["Si", 0.6667, 0.6667, 0.4257], ["Si", 0.8333, 0.0, 0.4257], ["Si", 0.6667, 0.1667, 0.4257], ["Si", 0.8333, 0.5, 0.4257], ["Si", 0.0, 0.8333, 0.4257], ["Si", 0.0, 0.3333, 0.4257], ["C", 1.0, 0.5, 0.4124], ["C", 0.1667, 0.8333, 0.4124], ["C", 0.0, 0.0, 0.4124], ["C", 0.1667, 0.3333, 0.4124], ["C", 0.3333, 0.6667, 0.4124], ["C", 0.3333, 0.1667, 0.4124], ["C", 0.5, 0.5, 0.4124], ["C", 0.6667, 0.8333, 0.4124], ["C", 0.5, 1.0, 0.4124], ["C", 0.6667, 0.3333, 0.4124], ["C", 0.8333, 0.6667, 0.4124], ["C", 0.8333, 0.1667, 0.4124], ["Si", 1.0, 0.5, 0.3718], ["Si", 0.1667, 0.8333, 0.3718], ["Si", 0.0, 0.0, 0.3718], ["Si", 0.1667, 0.3333, 0.3718], ["Si", 0.3333, 0.6667, 0.3718], ["Si", 0.3333, 0.1667, 0.3718], ["Si", 0.5, 0.5, 0.3718], ["Si", 0.6667, 0.8333, 0.3718], ["Si", 0.5, 1.0, 0.3718], ["Si", 0.6667, 0.3333, 0.3718], ["Si", 0.8333, 0.6667, 0.3718], ["Si", 0.8333, 0.1667, 0.3718], ["C", 0.1667, 0.6667, 0.3582], ["C", 0.3333, 0.0, 0.3582], ["C", 0.1667, 0.1667, 0.3582], ["C", 0.3333, 0.5, 0.3582], ["C", 0.5, 0.8333, 0.3582], ["C", 0.5, 0.3333, 0.3582], ["C", 0.6667, 0.6667, 0.3582], ["C", 0.8333, 0.0, 0.3582], ["C", 0.6667, 0.1667, 0.3582], ["C", 0.8333, 0.5, 0.3582], ["C", 0.0, 0.8333, 0.3582], ["C", 0.0, 0.3333, 0.3582], ["H", 0.1667, 0.6667, 0.3353], ["H", 0.3333, 0.0, 0.3353], ["H", 0.1667, 0.1667, 0.3353], ["H", 0.3333, 0.5, 0.3353], ["H", 0.5, 0.8333, 0.3353], ["H", 0.5, 0.3333, 0.3353], ["H", 0.6667, 0.6667, 0.3353], ["H", 0.8333, 0.0, 0.3353], ["H", 0.6667, 0.1667, 0.3353], ["H", 0.8333, 0.5, 0.3353], ["H", 0.0, 0.8333, 0.3353], ["H", 0.0, 0.3333, 0.3353], ["Si", 0.0058, 0.5066, 0.9996], ["Si", 0.1784, 0.8306, 0.9989], ["Si", 0.0058, 0.0029, 0.0001], ["Si", 0.1572, 0.3367, 0.9993], ["Si", 0.3406, 0.6663, 0.0014], ["Si", 0.3274, 0.1651, 0.0006], ["Si", 0.4973, 0.4967, 0.0003], ["Si", 0.6699, 0.8309, 0.9998], ["Si", 0.4985, 0.001, 0.0035], ["Si", 0.6652, 0.3285, 0.0001], ["Si", 0.8319, 0.6704, 0.9995], ["Si", 0.824, 0.1626, 0.0008], ["C", 0.1717, 0.6664, 0.0144], ["C", 0.3304, 0.0004, 0.0142], ["C", 0.165, 0.1722, 0.0135], ["C", 0.3299, 0.4953, 0.0135], ["C", 0.5043, 0.8344, 0.0138], ["C", 0.4986, 0.3304, 0.0126], ["C", 0.6641, 0.6639, 0.014], ["C", 0.8357, 0.9996, 0.0124], ["C", 0.6646, 0.1664, 0.0161], ["C", 0.8334, 0.5019, 0.0112], ["C", 0.0058, 0.8335, 0.0116], ["C", 0.9925, 0.3331, 0.0131], ["Si", 0.1674, 0.6667, 0.0544], ["Si", 0.332, 0.9998, 0.0545], ["Si", 0.1663, 0.1682, 0.0541], ["Si", 0.3323, 0.4986, 0.0541], ["Si", 0.5011, 0.8333, 0.0544], ["Si", 0.4998, 0.3326, 0.0538], ["Si", 0.6661, 0.6661, 0.0542], ["Si", 0.8338, 1.0, 0.0538], ["Si", 0.6666, 0.167, 0.0553], ["Si", 0.8334, 0.5003, 0.0533], ["Si", 0.0016, 0.8334, 0.0533], ["Si", 0.9986, 0.3334, 0.0539], ["C", 0.1667, 0.5, 0.0674], ["C", 0.3333, 0.8333, 0.0674], ["C", 0.1667, 1.0, 0.0674], ["C", 0.3333, 0.3333, 0.0674], ["C", 0.5, 0.6667, 0.0674], ["C", 0.5, 0.1667, 0.0674], ["C", 0.6667, 0.5, 0.0674], ["C", 0.8333, 0.8333, 0.0674], ["C", 0.6667, 1.0, 0.0674], ["C", 0.8333, 0.3333, 0.0674], ["C", 0.0, 0.6667, 0.0674], ["C", 0.0, 0.1667, 0.0674], ["Si", 0.1667, 0.5, 0.108], ["Si", 0.3333, 0.8333, 0.108], ["Si", 0.1667, 1.0, 0.108], ["Si", 0.3333, 0.3333, 0.108], ["Si", 0.5, 0.6667, 0.108], ["Si", 0.5, 0.1667, 0.108], ["Si", 0.6667, 0.5, 0.108], ["Si", 0.8333, 0.8333, 0.108], ["Si", 0.6667, 1.0, 0.108], ["Si", 0.8333, 0.3333, 0.108], ["Si", 0.0, 0.6667, 0.108], ["Si", 0.0, 0.1667, 0.108], ["C", 0.1667, 0.6667, 0.1215], ["C", 0.3333, 0.0, 0.1215], ["C", 0.1667, 0.1667, 0.1215], ["C", 0.3333, 0.5, 0.1215], ["C", 0.5, 0.8333, 0.1215], ["C", 0.5, 0.3333, 0.1215], ["C", 0.6667, 0.6667, 0.1215], ["C", 0.8333, 0.0, 0.1215], ["C", 0.6667, 0.1667, 0.1215], ["C", 0.8333, 0.5, 0.1215], ["C", 0.0, 0.8333, 0.1215], ["C", 0.0, 0.3333, 0.1215], ["Si", 0.1667, 0.6667, 0.162], ["Si", 0.3333, 0.0, 0.162], ["Si", 0.1667, 0.1667, 0.162], ["Si", 0.3333, 0.5, 0.162], ["Si", 0.5, 0.8333, 0.162], ["Si", 0.5, 0.3333, 0.162], ["Si", 0.6667, 0.6667, 0.162], ["Si", 0.8333, 0.0, 0.162], ["Si", 0.6667, 0.1667, 0.162], ["Si", 0.8333, 0.5, 0.162], ["Si", 0.0, 0.8333, 0.162], ["Si", 0.0, 0.3333, 0.162], ["C", 1.0, 0.5, 0.1754], ["C", 0.1667, 0.8333, 0.1754], ["C", 0.0, 0.0, 0.1754], ["C", 0.1667, 0.3333, 0.1754], ["C", 0.3333, 0.6667, 0.1754], ["C", 0.3333, 0.1667, 0.1754], ["C", 0.5, 0.5, 0.1754], ["C", 0.6667, 0.8333, 0.1754], ["C", 0.5, 1.0, 0.1754], ["C", 0.6667, 0.3333, 0.1754], ["C", 0.8333, 0.6667, 0.1754], ["C", 0.8333, 0.1667, 0.1754], ["Si", 1.0, 0.5, 0.216], ["Si", 0.1667, 0.8333, 0.216], ["Si", 0.0, 0.0, 0.216], ["Si", 0.1667, 0.3333, 0.216], ["Si", 0.3333, 0.6667, 0.216], ["Si", 0.3333, 0.1667, 0.216], ["Si", 0.5, 0.5, 0.216], ["Si", 0.6667, 0.8333, 0.216], ["Si", 0.5, 1.0, 0.216], ["Si", 0.6667, 0.3333, 0.216], ["Si", 0.8333, 0.6667, 0.216], ["Si", 0.8333, 0.1667, 0.216], ["C", 0.1667, 0.6667, 0.2295], ["C", 0.3333, 0.0, 0.2295], ["C", 0.1667, 0.1667, 0.2295], ["C", 0.3333, 0.5, 0.2295], ["C", 0.5, 0.8333, 0.2295], ["C", 0.5, 0.3333, 0.2295], ["C", 0.6667, 0.6667, 0.2295], ["C", 0.8333, 0.0, 0.2295], ["C", 0.6667, 0.1667, 0.2295], ["C", 0.8333, 0.5, 0.2295], ["C", 0.0, 0.8333, 0.2295], ["C", 0.0, 0.3333, 0.2295], ["H", 0.1667, 0.6667, 0.2525], ["H", 0.3333, 0.0, 0.2525], ["H", 0.1667, 0.1667, 0.2525], ["H", 0.3333, 0.5, 0.2525], ["H", 0.5, 0.8333, 0.2525], ["H", 0.5, 0.3333, 0.2525], ["H", 0.6667, 0.6667, 0.2525], ["H", 0.8333, 0.0, 0.2525], ["H", 0.6667, 0.1667, 0.2525], ["H", 0.8333, 0.5, 0.2525], ["H", 0.0, 0.8333, 0.2525], ["H", 0.0, 0.3333, 0.2525], ["O", 0.2795, 0.1769, 0.7564], ["B", 0.5631, 0.0855, 0.7369], ["B", 0.1466, 0.019, 0.848], ["O", 0.2952, 0.1534, 0.9653], ["B", 0.7776, 0.1449, 0.8737], ["B", 0.359, 0.7065, 0.8477], ["B", 0.384, 0.9489, 0.7754], ["O", 0.6069, 0.4984, 0.769], ["N", 0.2184, 0.6971, 0.8484], ["N", 0.3495, 0.3213, 0.6553], ["N", 0.0484, 0.5284, 0.9629], ["N", 0.2279, 0.815, 0.9627], ["B", 0.3807, 0.2047, 0.6497], ["O", 0.3399, 0.3309, 0.7973], ["O", 0.479, 0.1024, 0.8881], ["O", 0.6374, 0.8777, 0.6221], ["B", 0.153, 0.6988, 0.6362], ["O", 0.1687, 0.1557, 0.9247], ["B", 0.8423, 0.4629, 0.8217], ["O", 0.9625, 0.8395, 0.7243], ["B", 0.382, 0.9654, 0.8973], ["B", 0.202, 0.8194, 0.8573], ["B", 0.9801, 0.9758, 0.7263], ["B", 0.3133, 0.6282, 0.6473], ["N", 0.5001, 0.6566, 0.7763], ["O", 0.5392, 0.4329, 0.92], ["B", 0.7768, 0.2709, 0.6364], ["B", 0.9607, 0.0708, 0.6515], ["B", 0.5977, 0.4638, 0.893], ["B", 0.0125, 0.2947, 0.8463], ["O", 0.8139, 0.2961, 0.6648], ["N", 0.0163, 0.5742, 0.6237], ["O", 0.751, 0.7444, 0.9215], ["O", 0.6971, 0.1424, 0.7481], ["O", 0.8225, 0.6905, 0.9646], ["O", 0.8388, 0.0064, 0.6679], ["B", 0.0926, 0.5651, 0.8403], ["B", 0.7358, 0.8774, 0.6793], ["O", 0.3787, 0.6645, 0.9674], ["O", 0.0772, 0.0785, 0.7088], ["O", 0.0443, 0.4252, 0.7498], ["N", 0.7234, 0.7457, 0.6701], ["B", 0.7359, 0.1523, 0.7767], ["B", 0.519, 0.2978, 0.8518], ["O", 0.6851, 0.0284, 0.8579], ["O", 0.6891, 0.8196, 0.9647], ["N", 0.8265, 0.6547, 0.6275], ["N", 0.6087, 0.3521, 0.8772], ["N", 0.5397, 0.0578, 0.7061], ["B", 0.0813, 0.3171, 0.7474], ["O", 0.7956, 0.4413, 0.759], ["N", 0.076, 0.1968, 0.6654], ["B", 0.5521, 0.9265, 0.635], ["B", 0.7634, 0.8857, 0.7531], ["B", 0.8304, 0.485, 0.7308], ["O", 0.2569, 0.8821, 0.8834], ["B", 0.9893, 0.3825, 0.7221], ["B", 0.652, 0.2147, 0.8202], ["O", 0.4052, 0.9189, 0.9226], ["B", 0.6089, 0.6255, 0.7644], ["B", 0.1367, 0.1066, 0.8988], ["B", 0.069, 0.1938, 0.6972], ["N", 0.22, 0.1012, 0.822], ["B", 0.3432, 0.6214, 0.9396], ["O", 0.8062, 0.5908, 0.7212], ["B", 0.466, 0.1345, 0.696], ["N", 0.4806, 0.9893, 0.6198], ["O", 0.8746, 0.5421, 0.6675], ["N", 0.3324, 0.1174, 0.6241], ["O", 0.9723, 0.5687, 0.8304], ["B", 0.9015, 0.291, 0.9001], ["O", 0.4661, 0.8124, 0.8646], ["O", 0.6426, 0.5973, 0.8809], ["O", 0.3673, 0.5532, 0.661], ["O", 0.7904, 0.3204, 0.8284], ["O", 0.5083, 0.5249, 0.6237], ["O", 0.8217, 0.1886, 0.622], ["N", 0.2054, 0.8411, 0.6244], ["B", 0.2456, 0.2521, 0.7754], ["O", 0.1259, 0.3433, 0.9637], ["O", 0.0126, 0.2105, 0.8237], ["O", 0.4133, 0.1946, 0.7155], ["O", 0.655, 0.8991, 0.7011], ["N", 0.1136, 0.259, 0.7725], ["O", 0.1754, 0.3359, 0.6226], ["O", 0.4107, 0.5614, 0.9247], ["B", 0.0031, 0.2258, 0.7947], ["O", 0.5276, 0.9203, 0.6635], ["B", 0.8326, 0.7207, 0.7314], ["O", 0.0319, 0.0215, 0.9647], ["O", 0.4961, 0.4886, 0.9656], ["O", 0.5331, 0.2042, 0.8327], ["B", 0.9003, 0.5816, 0.6393], ["O", 0.2338, 0.637, 0.9281], ["O", 0.0951, 0.4399, 0.8427], ["O", 0.4215, 0.8405, 0.7747], ["N", 0.8874, 0.4197, 0.7109], ["O", 0.6678, 0.9119, 0.7679], ["O", 0.6328, 0.1277, 0.7974], ["N", 0.5047, 0.0204, 0.9668], ["B", 0.5268, 0.8066, 0.7724], ["B", 0.199, 0.2831, 0.6481], ["B", 0.4813, 0.4954, 0.9368], ["N", 0.1385, 0.8821, 0.8397], ["O", 0.4503, 0.1553, 0.6678], ["B", 0.1632, 0.6657, 0.9508], ["N", 0.3926, 0.6262, 0.8282], ["O", 0.4119, 0.3265, 0.8448], ["O", 0.9897, 0.3492, 0.923], ["O", 0.6574, 0.2869, 0.9652], ["B", 0.6895, 0.7255, 0.8951], ["N", 0.7297, 0.7388, 0.7486], ["B", 0.1641, 0.1074, 0.9524], ["B", 0.3242, 0.2534, 0.8215], ["O", 0.7007, 0.3286, 0.623], ["O", 0.8893, 0.9994, 0.7436], ["N", 0.7411, 0.2175, 0.897], ["B", 0.5785, 0.963, 0.6907], ["B", 0.6475, 0.1521, 0.9626], ["B", 0.375, 0.1456, 0.7432], ["N", 0.9332, 0.2384, 0.873], ["B", 0.2191, 0.967, 0.8148], ["B", 0.4193, 0.4721, 0.6471], ["B", 0.3429, 0.9822, 0.6261], ["B", 0.7201, 0.4805, 0.7776], ["B", 0.6126, 0.2258, 0.8899], ["O", 0.3465, 0.6654, 0.6191], ["O", 0.2187, 0.6667, 0.6588], ["O", 0.8742, 0.2001, 0.7835], ["B", 0.3777, 0.9215, 0.9507], ["O", 0.9781, 0.0169, 0.6254], ["O", 0.7534, 0.4969, 0.8059], ["N", 0.0561, 0.2924, 0.716], ["B", 0.6117, 0.8867, 0.8677], ["N", 0.1141, 0.0629, 0.8733], ["O", 0.278, 0.9251, 0.7942], ["O", 0.7763, 0.1485, 0.9661], ["B", 0.769, 0.7027, 0.6489], ["B", 0.7548, 0.7543, 0.9505], ["B", 0.4348, 0.6169, 0.8034], ["O", 0.6909, 0.8405, 0.8822], ["B", 0.0514, 0.4025, 0.9492], ["B", 0.859, 0.4198, 0.6803], ["N", 0.4364, 0.0612, 0.7541]]}, "structure_after_r2scan": {"lattice_angstrom": [[9.228, 5.328, 0.0], [-9.228, 5.328, 0.0], [0.0, 0.0, 46.624]], "sites_fractional": [["Si", 0.0039, 0.5139, 0.588], ["Si", 0.1682, 0.8328, 0.5876], ["Si", 0.995, 0.0022, 0.5899], ["Si", 0.1676, 0.3335, 0.588], ["Si", 0.3353, 0.6661, 0.5851], ["Si", 0.3313, 0.1603, 0.5886], ["Si", 0.5002, 0.503, 0.5889], ["Si", 0.6608, 0.8425, 0.5878], ["Si", 0.4984, 0.9995, 0.584], ["Si", 0.6711, 0.3311, 0.5878], ["Si", 0.8303, 0.666, 0.5896], ["Si", 0.8322, 0.1707, 0.5865], ["C", 0.1699, 0.6694, 0.5729], ["C", 0.3306, 0.9993, 0.5724], ["C", 0.165, 0.165, 0.5755], ["C", 0.3337, 0.4977, 0.5738], ["C", 0.4976, 0.8328, 0.5717], ["C", 0.5012, 0.3337, 0.5767], ["C", 0.6665, 0.6725, 0.5764], ["C", 0.8327, 0.0033, 0.5745], ["C", 0.6664, 0.1671, 0.5725], ["C", 0.8318, 0.5021, 0.5744], ["C", 0.9983, 0.8344, 0.5767], ["C", 0.002, 0.3398, 0.5756], ["Si", 0.1672, 0.6671, 0.5332], ["Si", 0.3322, 0.9994, 0.533], ["Si", 0.1662, 0.1658, 0.5344], ["Si", 0.3334, 0.499, 0.5336], ["Si", 0.4996, 0.8329, 0.5326], ["Si", 0.5001, 0.3332, 0.5347], ["Si", 0.6668, 0.668, 0.5347], ["Si", 0.8333, 0.0004, 0.534], ["Si", 0.6667, 0.1669, 0.5329], ["Si", 0.833, 0.5004, 0.534], ["Si", 0.9997, 0.8336, 0.5347], ["Si", 0.0007, 0.335, 0.5343], ["C", 0.1667, 0.5, 0.5204], ["C", 0.3333, 0.8333, 0.5204], ["C", 0.1667, 1.0, 0.5204], ["C", 0.3333, 0.3333, 0.5204], ["C", 0.5, 0.6667, 0.5204], ["C", 0.5, 0.1667, 0.5204], ["C", 0.6667, 0.5, 0.5204], ["C", 0.8333, 0.8333, 0.5204], ["C", 0.6667, 1.0, 0.5204], ["C", 0.8333, 0.3333, 0.5204], ["C", 0.0, 0.6667, 0.5204], ["C", 0.0, 0.1667, 0.5204], ["Si", 0.1667, 0.5, 0.4798], ["Si", 0.3333, 0.8333, 0.4798], ["Si", 0.1667, 1.0, 0.4798], ["Si", 0.3333, 0.3333, 0.4798], ["Si", 0.5, 0.6667, 0.4798], ["Si", 0.5, 0.1667, 0.4798], ["Si", 0.6667, 0.5, 0.4798], ["Si", 0.8333, 0.8333, 0.4798], ["Si", 0.6667, 1.0, 0.4798], ["Si", 0.8333, 0.3333, 0.4798], ["Si", 0.0, 0.6667, 0.4798], ["Si", 0.0, 0.1667, 0.4798], ["C", 0.1667, 0.6667, 0.4662], ["C", 0.3333, 0.0, 0.4662], ["C", 0.1667, 0.1667, 0.4662], ["C", 0.3333, 0.5, 0.4662], ["C", 0.5, 0.8333, 0.4662], ["C", 0.5, 0.3333, 0.4662], ["C", 0.6667, 0.6667, 0.4662], ["C", 0.8333, 0.0, 0.4662], ["C", 0.6667, 0.1667, 0.4662], ["C", 0.8333, 0.5, 0.4662], ["C", 0.0, 0.8333, 0.4662], ["C", 0.0, 0.3333, 0.4662], ["Si", 0.1667, 0.6667, 0.4257], ["Si", 0.3333, 0.0, 0.4257], ["Si", 0.1667, 0.1667, 0.4257], ["Si", 0.3333, 0.5, 0.4257], ["Si", 0.5, 0.8333, 0.4257], ["Si", 0.5, 0.3333, 0.4257], ["Si", 0.6667, 0.6667, 0.4257], ["Si", 0.8333, 0.0, 0.4257], ["Si", 0.6667, 0.1667, 0.4257], ["Si", 0.8333, 0.5, 0.4257], ["Si", 0.0, 0.8333, 0.4257], ["Si", 0.0, 0.3333, 0.4257], ["C", 1.0, 0.5, 0.4124], ["C", 0.1667, 0.8333, 0.4124], ["C", 0.0, 0.0, 0.4124], ["C", 0.1667, 0.3333, 0.4124], ["C", 0.3333, 0.6667, 0.4124], ["C", 0.3333, 0.1667, 0.4124], ["C", 0.5, 0.5, 0.4124], ["C", 0.6667, 0.8333, 0.4124], ["C", 0.5, 1.0, 0.4124], ["C", 0.6667, 0.3333, 0.4124], ["C", 0.8333, 0.6667, 0.4124], ["C", 0.8333, 0.1667, 0.4124], ["Si", 1.0, 0.5, 0.3718], ["Si", 0.1667, 0.8333, 0.3718], ["Si", 0.0, 0.0, 0.3718], ["Si", 0.1667, 0.3333, 0.3718], ["Si", 0.3333, 0.6667, 0.3718], ["Si", 0.3333, 0.1667, 0.3718], ["Si", 0.5, 0.5, 0.3718], ["Si", 0.6667, 0.8333, 0.3718], ["Si", 0.5, 1.0, 0.3718], ["Si", 0.6667, 0.3333, 0.3718], ["Si", 0.8333, 0.6667, 0.3718], ["Si", 0.8333, 0.1667, 0.3718], ["C", 0.1667, 0.6667, 0.3582], ["C", 0.3333, 0.0, 0.3582], ["C", 0.1667, 0.1667, 0.3582], ["C", 0.3333, 0.5, 0.3582], ["C", 0.5, 0.8333, 0.3582], ["C", 0.5, 0.3333, 0.3582], ["C", 0.6667, 0.6667, 0.3582], ["C", 0.8333, 0.0, 0.3582], ["C", 0.6667, 0.1667, 0.3582], ["C", 0.8333, 0.5, 0.3582], ["C", 0.0, 0.8333, 0.3582], ["C", 0.0, 0.3333, 0.3582], ["H", 0.1667, 0.6667, 0.3353], ["H", 0.3333, 0.0, 0.3353], ["H", 0.1667, 0.1667, 0.3353], ["H", 0.3333, 0.5, 0.3353], ["H", 0.5, 0.8333, 0.3353], ["H", 0.5, 0.3333, 0.3353], ["H", 0.6667, 0.6667, 0.3353], ["H", 0.8333, 0.0, 0.3353], ["H", 0.6667, 0.1667, 0.3353], ["H", 0.8333, 0.5, 0.3353], ["H", 0.0, 0.8333, 0.3353], ["H", 0.0, 0.3333, 0.3353], ["Si", 0.006, 0.5044, 0.9993], ["Si", 0.179, 0.8288, 0.9985], ["Si", 0.0061, 0.0016, 1.0], ["Si", 0.1582, 0.3347, 0.9993], ["Si", 0.3419, 0.6646, 0.0009], ["Si", 0.3281, 0.1637, 0.0005], ["Si", 0.4988, 0.4953, 0.0001], ["Si", 0.6709, 0.8298, 0.9995], ["Si", 0.4994, 0.001, 0.0031], ["Si", 0.6662, 0.328, 0.9999], ["Si", 0.8326, 0.6689, 0.9996], ["Si", 0.825, 0.1616, 0.0006], ["C", 0.1721, 0.6646, 0.0142], ["C", 0.3308, 0.9989, 0.0141], ["C", 0.1656, 0.1707, 0.0137], ["C", 0.3312, 0.4941, 0.0134], ["C", 0.5049, 0.8338, 0.0135], ["C", 0.4992, 0.3291, 0.0127], ["C", 0.6646, 0.6628, 0.0141], ["C", 0.8363, 0.9989, 0.0124], ["C", 0.6659, 0.1659, 0.0162], ["C", 0.8341, 0.5009, 0.0113], ["C", 0.0063, 0.8324, 0.0117], ["C", 0.9933, 0.3315, 0.0131], ["Si", 0.1675, 0.6664, 0.0541], ["Si", 0.3319, 0.9994, 0.0543], ["Si", 0.1664, 0.168, 0.054], ["Si", 0.3324, 0.4983, 0.0539], ["Si", 0.5012, 0.8331, 0.0541], ["Si", 0.4998, 0.3322, 0.0537], ["Si", 0.6659, 0.6658, 0.0541], ["Si", 0.8339, 0.9999, 0.0536], ["Si", 0.6666, 0.1668, 0.0552], ["Si", 0.8334, 0.5, 0.0532], ["Si", 0.0019, 0.8331, 0.0532], ["Si", 0.9985, 0.333, 0.0538], ["C", 0.1667, 0.5, 0.0674], ["C", 0.3333, 0.8333, 0.0674], ["C", 0.1667, 1.0, 0.0674], ["C", 0.3333, 0.3333, 0.0674], ["C", 0.5, 0.6667, 0.0674], ["C", 0.5, 0.1667, 0.0674], ["C", 0.6667, 0.5, 0.0674], ["C", 0.8333, 0.8333, 0.0674], ["C", 0.6667, 1.0, 0.0674], ["C", 0.8333, 0.3333, 0.0674], ["C", 0.0, 0.6667, 0.0674], ["C", 0.0, 0.1667, 0.0674], ["Si", 0.1667, 0.5, 0.108], ["Si", 0.3333, 0.8333, 0.108], ["Si", 0.1667, 1.0, 0.108], ["Si", 0.3333, 0.3333, 0.108], ["Si", 0.5, 0.6667, 0.108], ["Si", 0.5, 0.1667, 0.108], ["Si", 0.6667, 0.5, 0.108], ["Si", 0.8333, 0.8333, 0.108], ["Si", 0.6667, 1.0, 0.108], ["Si", 0.8333, 0.3333, 0.108], ["Si", 0.0, 0.6667, 0.108], ["Si", 0.0, 0.1667, 0.108], ["C", 0.1667, 0.6667, 0.1215], ["C", 0.3333, 0.0, 0.1215], ["C", 0.1667, 0.1667, 0.1215], ["C", 0.3333, 0.5, 0.1215], ["C", 0.5, 0.8333, 0.1215], ["C", 0.5, 0.3333, 0.1215], ["C", 0.6667, 0.6667, 0.1215], ["C", 0.8333, 0.0, 0.1215], ["C", 0.6667, 0.1667, 0.1215], ["C", 0.8333, 0.5, 0.1215], ["C", 0.0, 0.8333, 0.1215], ["C", 0.0, 0.3333, 0.1215], ["Si", 0.1667, 0.6667, 0.162], ["Si", 0.3333, 0.0, 0.162], ["Si", 0.1667, 0.1667, 0.162], ["Si", 0.3333, 0.5, 0.162], ["Si", 0.5, 0.8333, 0.162], ["Si", 0.5, 0.3333, 0.162], ["Si", 0.6667, 0.6667, 0.162], ["Si", 0.8333, 0.0, 0.162], ["Si", 0.6667, 0.1667, 0.162], ["Si", 0.8333, 0.5, 0.162], ["Si", 0.0, 0.8333, 0.162], ["Si", 0.0, 0.3333, 0.162], ["C", 1.0, 0.5, 0.1754], ["C", 0.1667, 0.8333, 0.1754], ["C", 0.0, 0.0, 0.1754], ["C", 0.1667, 0.3333, 0.1754], ["C", 0.3333, 0.6667, 0.1754], ["C", 0.3333, 0.1667, 0.1754], ["C", 0.5, 0.5, 0.1754], ["C", 0.6667, 0.8333, 0.1754], ["C", 0.5, 1.0, 0.1754], ["C", 0.6667, 0.3333, 0.1754], ["C", 0.8333, 0.6667, 0.1754], ["C", 0.8333, 0.1667, 0.1754], ["Si", 1.0, 0.5, 0.216], ["Si", 0.1667, 0.8333, 0.216], ["Si", 0.0, 0.0, 0.216], ["Si", 0.1667, 0.3333, 0.216], ["Si", 0.3333, 0.6667, 0.216], ["Si", 0.3333, 0.1667, 0.216], ["Si", 0.5, 0.5, 0.216], ["Si", 0.6667, 0.8333, 0.216], ["Si", 0.5, 1.0, 0.216], ["Si", 0.6667, 0.3333, 0.216], ["Si", 0.8333, 0.6667, 0.216], ["Si", 0.8333, 0.1667, 0.216], ["C", 0.1667, 0.6667, 0.2295], ["C", 0.3333, 0.0, 0.2295], ["C", 0.1667, 0.1667, 0.2295], ["C", 0.3333, 0.5, 0.2295], ["C", 0.5, 0.8333, 0.2295], ["C", 0.5, 0.3333, 0.2295], ["C", 0.6667, 0.6667, 0.2295], ["C", 0.8333, 0.0, 0.2295], ["C", 0.6667, 0.1667, 0.2295], ["C", 0.8333, 0.5, 0.2295], ["C", 0.0, 0.8333, 0.2295], ["C", 0.0, 0.3333, 0.2295], ["H", 0.1667, 0.6667, 0.2525], ["H", 0.3333, 0.0, 0.2525], ["H", 0.1667, 0.1667, 0.2525], ["H", 0.3333, 0.5, 0.2525], ["H", 0.5, 0.8333, 0.2525], ["H", 0.5, 0.3333, 0.2525], ["H", 0.6667, 0.6667, 0.2525], ["H", 0.8333, 0.0, 0.2525], ["H", 0.6667, 0.1667, 0.2525], ["H", 0.8333, 0.5, 0.2525], ["H", 0.0, 0.8333, 0.2525], ["H", 0.0, 0.3333, 0.2525], ["O", 0.2749, 0.1421, 0.7577], ["B", 0.5635, 0.0626, 0.7363], ["B", 0.1697, 0.0048, 0.8488], ["O", 0.2956, 0.1519, 0.9654], ["B", 0.7907, 0.1259, 0.8733], ["B", 0.3751, 0.6873, 0.8484], ["B", 0.3948, 0.9272, 0.7759], ["O", 0.619, 0.4791, 0.7692], ["N", 0.2345, 0.6769, 0.8483], ["N", 0.3482, 0.3144, 0.6554], ["N", 0.0495, 0.5239, 0.9627], ["N", 0.2319, 0.811, 0.9624], ["B", 0.3793, 0.1974, 0.6503], ["O", 0.348, 0.3095, 0.7963], ["O", 0.4883, 0.0675, 0.8859], ["O", 0.6385, 0.8728, 0.6216], ["B", 0.1534, 0.694, 0.6364], ["O", 0.1694, 0.1504, 0.9244], ["B", 0.8596, 0.446, 0.8206], ["O", 0.9637, 0.8154, 0.721], ["B", 0.3907, 0.9365, 0.8972], ["B", 0.2149, 0.7957, 0.8581], ["B", 0.9873, 0.9533, 0.7245], ["B", 0.3125, 0.6225, 0.6477], ["N", 0.5176, 0.6406, 0.7775], ["O", 0.5249, 0.4066, 0.9203], ["B", 0.7761, 0.2617, 0.6361], ["B", 0.9577, 0.0542, 0.6512], ["B", 0.5918, 0.4336, 0.894], ["B", 0.023, 0.2755, 0.8456], ["O", 0.813, 0.2842, 0.6643], ["N", 0.0169, 0.5723, 0.6233], ["O", 0.7309, 0.7177, 0.9223], ["O", 0.6974, 0.1135, 0.7471], ["O", 0.8241, 0.6871, 0.9649], ["O", 0.8375, 0.9874, 0.668], ["B", 0.1106, 0.5456, 0.8393], ["B", 0.731, 0.8593, 0.6794], ["O", 0.3844, 0.6611, 0.9672], ["O", 0.0851, 0.058, 0.7072], ["O", 0.0577, 0.4105, 0.7488], ["N", 0.7129, 0.7251, 0.6704], ["B", 0.7416, 0.1279, 0.7756], ["B", 0.5301, 0.2774, 0.8519], ["O", 0.7027, 0.0088, 0.8574], ["O", 0.6922, 0.8175, 0.9647], ["N", 0.8232, 0.643, 0.6275], ["N", 0.6049, 0.3215, 0.8791], ["N", 0.5386, 0.0419, 0.7053], ["B", 0.0875, 0.297, 0.7469], ["O", 0.8074, 0.4222, 0.7583], ["N", 0.0756, 0.1788, 0.6646], ["B", 0.5493, 0.9162, 0.6349], ["B", 0.7778, 0.867, 0.7537], ["B", 0.8395, 0.4669, 0.7302], ["O", 0.2614, 0.8468, 0.8854], ["B", 0.0004, 0.366, 0.7212], ["B", 0.6664, 0.197, 0.8196], ["O", 0.4199, 0.9027, 0.9236], ["B", 0.6223, 0.6072, 0.765], ["B", 0.1495, 0.0997, 0.8985], ["B", 0.0737, 0.173, 0.6965], ["N", 0.2382, 0.0827, 0.8221], ["B", 0.3441, 0.6119, 0.9396], ["O", 0.8052, 0.5657, 0.7204], ["B", 0.464, 0.1186, 0.6962], ["N", 0.4818, 0.9852, 0.6205], ["O", 0.8759, 0.5297, 0.6673], ["N", 0.3331, 0.1125, 0.6243], ["O", 0.9906, 0.5504, 0.8295], ["B", 0.9098, 0.278, 0.8992], ["O", 0.4803, 0.7951, 0.8656], ["O", 0.6442, 0.5676, 0.8815], ["O", 0.3655, 0.5461, 0.6613], ["O", 0.8052, 0.3031, 0.8272], ["O", 0.5068, 0.5179, 0.6239], ["O", 0.821, 0.1798, 0.6216], ["N", 0.2071, 0.8369, 0.6248], ["B", 0.2487, 0.228, 0.7753], ["O", 0.1277, 0.3396, 0.9638], ["O", 0.0118, 0.1863, 0.823], ["O", 0.4127, 0.1747, 0.7166], ["O", 0.6518, 0.8838, 0.7009], ["N", 0.1204, 0.2408, 0.7723], ["O", 0.1735, 0.3294, 0.6229], ["O", 0.4052, 0.5445, 0.925], ["B", 0.008, 0.2065, 0.7938], ["O", 0.5195, 0.8956, 0.6632], ["B", 0.8358, 0.6981, 0.7299], ["O", 0.033, 0.0198, 0.9647], ["O", 0.5041, 0.4865, 0.9655], ["O", 0.5499, 0.1867, 0.8331], ["B", 0.8989, 0.5717, 0.6394], ["O", 0.2343, 0.6271, 0.9285], ["O", 0.1121, 0.4198, 0.8414], ["O", 0.4402, 0.8249, 0.7753], ["N", 0.9009, 0.4072, 0.71], ["O", 0.6877, 0.8957, 0.7699], ["O", 0.6428, 0.1067, 0.797], ["N", 0.5055, 0.0236, 0.9667], ["B", 0.5452, 0.7906, 0.7739], ["B", 0.197, 0.2725, 0.648], ["B", 0.4782, 0.4804, 0.9367], ["N", 0.1576, 0.8656, 0.8412], ["O", 0.4464, 0.1438, 0.6681], ["B", 0.1649, 0.6603, 0.9506], ["N", 0.4113, 0.6076, 0.8295], ["O", 0.4289, 0.3114, 0.8434], ["O", 0.9934, 0.3448, 0.9225], ["O", 0.6625, 0.2884, 0.9653], ["B", 0.6894, 0.6981, 0.8943], ["N", 0.7405, 0.7198, 0.7486], ["B", 0.165, 0.1057, 0.9522], ["B", 0.3397, 0.2353, 0.8206], ["O", 0.7031, 0.3233, 0.6228], ["O", 0.9021, 0.979, 0.743], ["N", 0.7492, 0.196, 0.8964], ["B", 0.5744, 0.9452, 0.6901], ["B", 0.6497, 0.1525, 0.9622], ["B", 0.3735, 0.1178, 0.7439], ["N", 0.9453, 0.225, 0.8726], ["B", 0.2342, 0.9466, 0.8156], ["B", 0.4177, 0.4654, 0.6475], ["B", 0.3443, 0.9781, 0.627], ["B", 0.7337, 0.4623, 0.777], ["B", 0.6164, 0.1961, 0.8898], ["O", 0.3477, 0.6622, 0.6195], ["O", 0.2155, 0.6578, 0.6589], ["O", 0.8825, 0.1836, 0.7812], ["B", 0.3836, 0.9155, 0.9506], ["O", 0.9725, 0.0027, 0.6246], ["O", 0.7726, 0.4827, 0.805], ["N", 0.0619, 0.271, 0.7154], ["B", 0.6269, 0.8671, 0.8669], ["N", 0.1345, 0.053, 0.8732], ["O", 0.29, 0.8997, 0.7953], ["O", 0.777, 0.1468, 0.9662], ["B", 0.7617, 0.6861, 0.6491], ["B", 0.7495, 0.7433, 0.9506], ["B", 0.4506, 0.5977, 0.8044], ["O", 0.706, 0.8142, 0.8791], ["B", 0.0533, 0.3982, 0.9486], ["B", 0.8652, 0.4084, 0.68], ["N", 0.4386, 0.0358, 0.754]]}, "definitions": "The barrier for holes is the channel's valence edge less the insulator's, and that for electrons is the insulator's conduction edge less the channel's. By our own rule, the glass's valence edge passes over one filled level for every 20 anions, which in oxides usually puts it 0.2 to 0.7 eV under the highest, and with nitrogen can put it further. Its conduction edge passes over up to as many empty levels that are spread over fewer than ten atoms.", "run_times": ["r²SCAN and HSE06 on the channel's crystal (8 atoms): 8 s on 16 vCPUs (Intel Xeon).", "melt, quench and vibrations of the glass with PET-MAD, 6 runs (136 atoms): 3,403 to 3,578 s each on 4 vCPUs (AMD EPYC).", "r²SCAN relaxation of the glass in the DFT code, 6 runs (136 atoms): 225 to 454 s each on 16 vCPUs (AMD EPYC).", "levels of the glass in the DFT code, once with HSE06 and twice with dielectric-dependent PBE0, 6 runs (136 atoms): 219 to 426 s each on 16 vCPUs (AMD EPYC, Intel Xeon).", "melt and quench of the insulator on the channel with PET-MAD, 10 runs (312 atoms): 802 to 2,754 s each on 16 vCPUs (AMD EPYC, Intel Xeon).", "r²SCAN relaxation of the stack in the DFT code, 10 runs (408 atoms): 180 to 572 s each on 16 vCPUs (Intel Xeon)."]}